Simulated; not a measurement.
{"material": "amorphous Hf₇₁Al₂₂Ti₇ oxide", "nominal_atomic_percent": {"Al": 7.61, "Hf": 24.57, "O": 65.4, "Ti": 2.42}, "how_its_cells_were_made": "The learned potential PET-MAD-S 1.6 cooled 6 melts of about 101 atoms (starting temperature 4200 to 4500 K) at 91 to 98 K/ps, with its pressure corrected to DFT's, to 45% of their starting temperature, and then to 300 K in a few ps. VASP, in r²SCAN+rVV10 without spin, then relaxed each glass's atoms and volume at 0 K. Springs kept the hot anions from pairing. So fast a quench leaves more disorder than a real glass has, and the composition may really crystallise or unmix.", "cell": "Number 4 of 6. One cell's values scatter about the glass's.", "atoms_in_the_cell": {"Al": 8, "Hf": 25, "O": 66, "Ti": 2}, "structure": {"method": "A learned potential's quench, last relaxed in r²SCAN+rVV10 by our DFT code.", "cubic_cell_side_angstrom": 10.662, "positions_angstrom": {"Al": [[5.53, 9.94, 3.21], [7.9, 5.54, 2.44], [6.47, 7.07, 8.15], [6.99, 1.81, 1.8], [0.47, 4.97, 4.58], [2.53, 9.79, 2.47], [9.97, 1.01, 7.19], [10.48, 4.53, 1.48]], "Hf": [[4.12, 5.13, 8.37], [6.59, 5.05, 10.41], [8.57, 3.41, 4.66], [4.58, 1.88, 4.01], [7.31, 0.55, 5.71], [2.73, 3.35, 6.23], [4.81, 9.69, 6.86], [8.18, 8.66, 3.7], [0.2, 7.67, 2.92], [2.14, 7.02, 0.26], [1.13, 5.89, 7.62], [2.9, 7.6, 5.17], [1.71, 9.42, 7.94], [8.6, 2.7, 10.31], [0.23, 9.83, 0.03], [5.95, 4.53, 5.65], [7.43, 10.18, 9.34], [1.6, 0.44, 5.12], [9.18, 8.47, 6.68], [8.81, 5.37, 7.86], [0.88, 2.75, 9.06], [3.03, 4.68, 3.09], [9.54, 0.75, 2.64], [4.81, 7.25, 2.05], [2.16, 2.03, 1.45]], "O": [[1.43, 3.87, 2.03], [10.55, 4.63, 8.75], [10.14, 7.1, 7.86], [2.26, 3.93, 8.09], [0.98, 0.25, 9.19], [8.28, 2.4, 2.95], [9.7, 9.37, 2.42], [1.64, 9.06, 4.01], [9.68, 1.9, 8.71], [5.26, 6.39, 9.48], [5.96, 9.91, 0.08], [7.8, 4.01, 9.07], [3.85, 8.17, 0.45], [1.19, 8.38, 9.64], [7.09, 1.49, 9.3], [3.65, 9.38, 8.59], [1.42, 6.34, 3.97], [5.64, 0.9, 2.46], [5.09, 3.82, 9.55], [1.67, 7.71, 6.8], [7.51, 9.15, 5.56], [6.3, 8.85, 8.19], [2.7, 0.73, 3.31], [2.86, 9.85, 6.24], [3.38, 5.84, 1.4], [5.34, 10.61, 4.84], [0.5, 6.26, 1.32], [8.93, 1.77, 5.9], [8.71, 4.76, 1.06], [7.85, 6.96, 6.87], [4.08, 6.42, 3.77], [8.32, 0.99, 0.88], [7.87, 0.02, 3.67], [7.71, 6.42, 9.29], [0.52, 0.71, 1.38], [10.5, 3.12, 0.25], [7.79, 4.21, 6.41], [7.19, 4.87, 3.96], [3.3, 1.58, 5.55], [4.73, 3.4, 7.1], [0.21, 10.14, 6.6], [4.04, 9.01, 2.95], [10.45, 5.02, 6.16], [5.56, 5.86, 7.08], [8.88, 6.95, 2.78], [4.28, 3.87, 4.62], [2.38, 2.48, 10.29], [6.46, 2.43, 4.91], [1.03, 1.92, 6.84], [3.81, 2.93, 2.37], [4.67, 8.02, 5.9], [3.06, 0.03, 0.92], [6.77, 3.16, 0.75], [9.11, 9.44, 10.02], [6.41, 8.46, 2.8], [2.49, 6.15, 9.18], [4.41, 1.04, 9.35], [9.84, 8.07, 4.84], [6.38, 6.02, 1.57], [8.53, 10.42, 7.46], [1.74, 3.8, 4.55], [9.89, 4.48, 3.44], [0.09, 1.21, 4.09], [5.91, 0.77, 7.17], [1.41, 8.67, 1.52], [2.87, 5.58, 6.38]], "Ti": [[5.48, 2.15, 8.61], [4.22, 9.97, 10.34]]}}, "density": {"method": "The volume that VASP's r²SCAN+rVV10 gave after the learned potential's quench.", "known_error": "It was 4% from the measured density (root mean square) in 45 oxide glasses and dense films.", "g_per_cm3": 7.99}, "thermal_conductivity": {"method": "Calculated by the harmonic theory of Allen and Feldman, in r²SCAN+rVV10 without spin, by our plane-wave PAW DFT code. That relaxed the cell's atoms again at its volume, to 0.003 eV/Å, and found its force constants by perturbation theory, at 500 eV and Γ. They were interpolated to 4×4×4 wavevectors, with the long-ranged forces of the Born charges. A mode's diffusivity sums its couplings to the others by the heat flux, and we gave that sum's delta function a Gaussian's standard deviation of 1.2 meV, which is four spacings of the lower half of the modes. The modes have Bose–Einstein statistics, and the structure is frozen at every temperature. Anharmonicity, the long free paths of sound waves, any electrons' heat and a film's interfaces are left out.", "known_error": "It usually reads low, and it failed its check on films. For about 55 bulk oxide glasses at room temperature, it gave a median 0.8 of the measured value, and 0.65 to 1.1 for eight in ten. About a quarter of those were measured as diffusivities, which we multiplied by our own heat capacities. For 19 oxide and nitride films the median was 0.8 too, but that range was 0.5 to 1.6, and it predicted the changes between one laboratory's films no better than assuming none. In–Zn and In–Ga–Zn oxides read 0.45 to 0.75, and no oxide of Hf or Zr could be checked. Other temperatures are nearly unchecked, and the cold values can be much lower still, as Si₃N₄'s was at 100 K.", "at_300_k_w_per_m_k": 0.806, "along_x_y_and_z_at_300_k_w_per_m_k": [0.865, 0.76, 0.793], "by_temperature_w_per_m_k": {"100 K": 0.367, "150 K": 0.518, "200 K": 0.642, "250 K": 0.736, "300 K": 0.806, "400 K": 0.896, "500 K": 0.947, "600 K": 0.978}}, "dielectric_response": {"method": "Perturbation theory in r²SCAN+rVV10 by our DFT code, on a shifted 2×2×2 mesh, with the ions' part from the harmonic modes at Γ. One soft mode can dominate that part in a cell.", "known_error": "These weren't themselves checked against measurements. In 356 oxide cells both constants were a median 2% above those of a method in VASP, whose static constant erred by about 25% against measured oxides. That one was 1.6 to 1.8 times too high for five of nine films with much La or Zr, and only 0.4 to 0.6 of the four highest measured constants, those of Nb₂O₅, SrTa₂O₆, LaLuO₃ and a bismuth borate.", "electronic_dielectric_constant": 4.08, "static_dielectric_constant": 17.9, "mean_born_charges_e": {"Al": 3.0, "Hf": 4.85, "O": -2.35, "Ti": 4.73}}, "run_times": ["r²SCAN+rVV10 relaxation, perturbation theory with a field and Allen–Feldman sums in our DFT code (101 atoms): 747 s on 16 vCPUs (AMD EPYC)."]}